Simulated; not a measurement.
{"formula": "Sr2MnAmO6", "space_group": "Fm-3m", "property": "relaxed structure and formation energy", "method": {"name": "r²SCAN+U (U = 1.7 eV on Mn)", "program": "dft", "known_error": "On oxides and halides with a U in our tests, it missed measured formation enthalpies by 0.03 eV per atom and volumes by 1% on average."}, "notes": ["DFT took every step of the relaxation. No distortion of lower symmetry was looked for, except any that an order of spins or orbitals brings, so the crystal may be unstable against one.", "The values with spin–orbit coupling rest on a further run, with no atom moved and the spins started along c. All the others leave it out. With Pa to Cm we haven't tested the coupling's effect on the formation energy against measurement, and it can differ much between functionals and between programs.", "The hull is built from a list of measured and predicted phases of these elements, in the same method. Most of those were relaxed by a learned potential and then loosely by DFT, which in a few left the potential's cell as it was.", "The energies of the metals with a U, and of O₂, F₂ and Cl₂, each have a shift that is fitted to measured formation enthalpies.", "The density takes Am's mass number as 243.", "Nearly all the compounds of Am from which the hull is built are copies of like elements' compounds, so a missing competing phase is likelier than usual.", "A partly filled 5f shell has several states in r²SCAN, and a calculation can end in one that is up to 0.1 eV per atom above the lowest, with another gap and another ranking of the magnetic orders. In our tests against measurement, r²SCAN bound trivalent americium too weakly, by about 0.8 eV for each Am atom, and tetravalent by 0.4. So it can make americium divalent where it really isn't.", "The moments on americium are the spins alone, without the orbital moment. In trivalent americium, the usual kind, the orbital moment cancels the spin, so americium may really have no moment.", "Americium has no stable isotope, so this crystal is radioactive.", "Its gap is called direct or indirect in the zone of the magnetic cell, which is twice as large as the crystal's primitive cell and folds its bands. r²SCAN puts the filled 5f levels of americium too high and the empty ones too low, so the real gap may be much wider than r²SCAN's, as it was by 1.5 to 2 eV in our tests of three dioxides.", "r²SCAN+U can choose the wrong magnetic order, or give one to a crystal that really has none."], "values": {"formation_energy_eV_per_atom": -2.812, "energy_above_hull_meV_per_atom": 64, "band_gap_eV": 0.53, "gap_is_direct": false, "least_direct_gap_eV": 0.64, "density_g_per_cm3": 7.07, "volume_Å3_per_atom": 13.36, "magnetic_order": "antiferromagnetic", "kind_of_order_is_decided_in_this_method": true, "net_moment_μB_per_formula_unit": 0.0, "formation_energy_with_spin_orbit_eV_per_atom": -2.862, "band_gap_with_spin_orbit_eV": 0.45, "dimensions_of_bonding": 3, "is_polar": false, "nearest_neighbours_Å": {"Mn–O": 1.9, "Am–O": 2.16, "Sr–O": 2.87}, "neighbours": {"Sr": "12 O at 2.87 Å [SrO₁₂ cuboctahedron]", "Mn": "6 O at 1.90 Å [MnO₆ octahedron]", "Am": "6 O at 2.16 Å [AmO₆ octahedron]", "O": "1 Mn at 1.90 Å, 1 Am at 2.16 Å and 4 Sr at 2.87 Å"}, "shortest_distances_of_other_pairs_Å": {"Sr–Mn": 3.51, "Sr–Am": 3.51}, "lowest_mixture_of_other_formulas": [{"formula": "Sr7Mn4O15", "space_group": "P2_1/c", "share_of_atoms": 0.65, "formation_energy_eV_per_atom": -2.709, "structure_is_from": "the Materials Project"}, {"formula": "AmO2", "space_group": "Fm-3m", "share_of_atoms": 0.263, "formation_energy_eV_per_atom": -3.191}, {"formula": "Sr2AmO4", "space_group": "Pbam", "share_of_atoms": 0.087, "formation_energy_eV_per_atom": -3.168, "structure_is_by_analogy": true}], "energy_above_that_mixture_meV_per_atom": 64}, "structure": {"cell": {"a": 8.115}, "sites": [["Sr", "8c", 0.25, 0.25, 0.25], ["Mn", "4a", 0, 0, 0], ["Am", "4b", 0.5, 0.5, 0.5], ["O", "24e", 0.2342, 0, 0]], "relaxed_in": "r²SCAN+U (U = 1.7 eV on Mn)", "before_relaxation": {"source": "a guess, made by putting other elements into another crystal's structure, with its cell estimated from like compounds, by learned potentials and a fit to DFT's volumes", "space_group": "Fm-3m", "cell": {"a": 8.121}, "sites": [["Sr", "8c", 0.25, 0.25, 0.25], ["Mn", "4a", 0, 0, 0], ["Am", "4b", 0.5, 0.5, 0.5], ["O", "24e", 0.2295, 0, 0]]}}, "notes_on_the_results": {"notes": ["Through its 12 O, Sr shares faces with 6 Sr, 4 Mn and 4 Am, and corners with 12 Sr. Through its 6 O, Mn shares faces with 8 Sr, and corners with 6 Am. Through its 6 O, Am shares faces with 8 Sr, and corners with 6 Mn.", "The formation energy is relative to fcc Sr (ferromagnetic in r²SCAN, unlike the real metal; the moments lower that metal by about 8 meV per Sr atom), Mn's fitted energy, distorted double hcp Am (antiferromagnetic in r²SCAN, unlike the real metal) and O₂'s fitted energy.", "Another structure of this formula, one built by analogy with a form of Sr₂CeMnO₆, in space group P2_1/c, lies 21 meV per atom below the crystal. That structure has a formation energy of −2.833 eV per atom and 13.2 Å³ per atom, and is listed with 20 atoms in its primitive cell. On its own mesh of k-points, that structure's gap is 0.7 eV in r²SCAN+U (a full calculation may find another magnetic order, and a gap that differs by about 1 eV).", "The relaxed crystal is itself among the listed phases, one built by analogy with a form of Sr₂SmMnO₆.", "In its magnetic order, a distortion strains the crystal by up to 1.0%, which is averaged out in the structure that is given. Before that averaging, Am has 6 O (4 at 2.14 and 2 at 2.19 Å).", "Occupations of the d shells' natural orbitals, out of 1 for each spin, with U = 1.7 eV on Mn: Mn, majority 0.99 × 3, 0.54, 0.47 and minority 0.30 × 2, 0.13 × 3.", "Spin–orbit coupling changes the gap by at most a third, and on average narrows the direct gaps by under a third of the least one, so the bands are taken not to be inverted by it."]}, "run_times": {"relaxation_and_ground_state": ["r²SCAN+U single point, 14 runs (spin-polarised): from 12 s (10 atoms, 4×4×4 k-mesh) to 62 s (20 atoms, 64 k-points, light settings) on 4 vCPUs (Intel Xeon), summing to 6.1 min.", "r²SCAN+U single point, 3 runs (20 atoms, spin-polarised): from 31 s (150 k-points) to 96 s (360 k-points) on 16 vCPUs (Intel Xeon), summing to 3.5 min.", "r²SCAN+U search for the lowest filling of the orbitals (10 atoms, 16 k-points, spin-polarised, light settings): 44 s on 4 vCPUs (Intel Xeon).", "r²SCAN+U relaxation, 4 runs (spin-polarised): from 30 s (10 atoms, 7×7×7 k-mesh, 6 steps) to 7.6 min (20 atoms, 360 k-points, 5 steps) on 16 vCPUs (Intel Xeon), summing to 13 min.", "r²SCAN+U single point with band energies, 3 runs (20 atoms, spin-polarised): from 17 s (75 k-points, bands at 11 k-points) to 71 s (150 k-points, bands at 64 k-points) on 16 vCPUs (Intel Xeon), summing to 1.9 min.", "r²SCAN+U+SOC single point with band energies, 2 runs (20 atoms, 75 k-points): 3.0 min (bands at 11 k-points) and 8.8 min (with a search for the band edges over many further k-points) on 16 vCPUs (Intel Xeon).", "Together these used 8.5 vCPU-hours."]}}